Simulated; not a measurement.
{"formula": "Y3TeI7", "space_group": "P3m1", "property": "orbital make-up of the electronic states", "method": {"name": "r²SCAN+rVV10, with Löwdin's projections of the states", "program": "our DFT code", "known_error": "In our tests on 61 crystals, our DFT code and VASP agreed within 0.05 eV on a centre and 1 point on a share nine times in ten, but another choice of orbitals often changes a share by 10 to 60% of itself, and typically moves a centre by 0.1 eV, or by 0.3 for an early metal's d and 0.7 for a metal's p."}, "notes": ["Our DFT code projects the states on free atoms' orbitals, made orthogonal by Löwdin's method, and our own script averages over energy, so counts and shares are approximate.", "A shell's centre is the mean energy of the middle 80% of its filled states, over all its element's atoms, and its marks are the means around their 10% and 90% points. Its count includes its share of the bonds, so a formally empty shell has one too.", "Energies are from the valence-band top, and states are counted down to −17 eV. A shell may have gaps between its marks, so its centre is a mean and needn't be a level. Weight in a distant band can pull a mark far out, and the centre too.", "The shares of the highest filled and the lowest empty state are means over any states that are degenerate with them. Those within 0.3 eV can differ, since a flatter band nearby can outweigh that state.", "The rest of the states lies in shells that aren't named, such as most elements' outer s, or in no orbital, as between the atoms. Most metals' empty p shells aren't projected on, so their neighbours' counts and shares take in part of that weight.", "The d shell of Y is wide enough to take in part of the neighbours' states, so its weight in the filled states can be too high.", "These states are calculated without spin–orbit coupling, which would split I 5p and Te 5p.", "The remaining notes are on the crystal's structure and ground state.", "The gap of a halide in r²SCAN+rVV10 is typically 25 to 35% too narrow, by our tests.", "With spin–orbit coupling a gap in r²SCAN+rVV10 is usually too narrow, so it needn't be nearer the real one than the gap without."], "values": {"filled_shells": {"Y 4d": {"electrons_per_atom": 1.8, "centre_eV": null, "lower_mark_eV": null, "upper_mark_eV": -0.6}, "Te 5s": {"electrons_per_atom": 1.8, "centre_eV": -9.37, "lower_mark_eV": -9.4, "upper_mark_eV": -8.0}, "Te 5p": {"electrons_per_atom": 4.5, "centre_eV": -0.78, "lower_mark_eV": -2.3, "upper_mark_eV": -0.2}, "I 5p": {"electrons_per_atom": 5.3, "centre_eV": -1.76, "lower_mark_eV": -3.0, "upper_mark_eV": -0.5}}, "shares_within_0.3_eV_of_the_valence_band_top_percent": {"I 5p": 52, "Te 5p": 36, "Y 4d": 9, "Te 5s": 1, "the rest": 2}, "shares_within_0.3_eV_of_the_conduction_band_bottom_percent": {"Y 4d": 85, "I 5p": 6, "Te 5p": 3, "the rest": 6}, "shares_of_the_highest_filled_state_percent": {"I 5p": 62, "Te 5p": 30, "Y 4d": 6, "Te 5s": 1, "the rest": 1}, "shares_of_the_lowest_empty_state_percent": {"Y 4d": 87, "I 5p": 5, "Te 5p": 1, "the rest": 6}}, "structure": {"cell": {"a": 8.638, "c": 6.915}, "sites": [["Y", "3d", 0.1609, 0.8391, 0], ["Te", "1a", 0, 0, 0.2528], ["I", "1b", "1/3", "2/3", 0.7359], ["I", "3d", 0.4988, 0.5012, 0.2417], ["I", "3d", 0.8335, 0.1665, 0.7407]], "relaxed_in": "r²SCAN+rVV10", "starting_structure": "a calculated one from the Alexandria database"}, "ground_state": {"method": "r²SCAN+rVV10", "program": "our DFT code", "energy_above_hull_meV_per_atom": 18, "magnetic_order": "none"}, "notes_on_the_results": {"notes": ["Part of Y 4d lies far down, among the s bands, which pull its lower mark down to −9.4 eV, and can pull its centre too, which comes out at −2.37 eV, so neither is given as a value."]}, "run_times": {"this_property": ["Our DFT code, r²SCAN+rVV10 single point with density of states (11 atoms, 4×4×4 k-mesh, 8×8×8 k-mesh for the density of states): 57 s on 16 vCPUs (Intel Xeon)."]}}